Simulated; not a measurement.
{"formula": "Sr2BiSnO6", "space_group": "P2_1/c", "property": "optical response and colour of a metal", "method": {"name": "r²SCAN", "program": "dft", "known_error": "In our tests on 21 metals, its reflectance near 633 nm missed the measured one by 4 percentage points in the median, but by 19 to 28 in copper, TiN and AuAl₂, and in an earlier test by 38 in VN."}, "notes": ["The spectrum is that of independent particles, without local fields or spin–orbit coupling. The free electrons' damping isn't calculated, but taken as 0.1 eV. The transitions between bands are smeared by 0.1 eV, and their lifetimes, which would smooth peaks and dips, are left out.", "A reflectance is a flat surface's at normal incidence, and the colour is that of its mirror reflection in daylight. They and ε are means over polarisations. The film is free-standing and has that mean ε, and the sunlight is AM1.5G. The sphere is far smaller than the wavelength, and a value for a range is a mean over photon energy.", "The lowest plasmon is taken as the first energy at which ε₁ rises through zero with an ε₂ under 2, or under 5 if that zero is sharp. The strongest peak of energy loss can lie far higher."], "caution": "The crystal's structure or ground state is in some doubt; see the notes after the results.", "values": {"unscreened_plasma_energy_of_free_electrons_eV": 2.23, "least_unscreened_plasma_energy_over_polarisations_eV": 2.01, "polarisation_of_plasmon_and_onset": "in the direction in which the crystal conducts best", "lowest_plasmon_eV": 1.1, "interband_onset_eV": 2.1, "width_of_clear_window_above_plasmon_eV": 0.99, "reflectance_percent": {"450 nm": 17, "550 nm": 17, "633 nm": 15, "650 nm": 14}, "permittivity_at_633_nm": {"ε1": 5.2, "ε2": 0.28}, "interband_ε2": {"0.5 eV": 0.01, "0.75 eV": 0.01, "1 eV": 0.01, "1.25 eV": 0.0, "1.5 eV": 0.0, "2 eV": 0.4, "3 eV": 2.2, "5 eV": 1.1}, "colour_CIELAB": {"L*": 48, "a*": -2, "b*": 0, "C*": 2}, "sunlight_absorbed_by_an_opaque_piece_percent": 80, "daylight_through_a_10_nm_film_percent": 80, "width_of_hyperbolic_range_eV": 0.11, "absorption_of_a_small_sphere_in_water_um2_per_um3": {"400 to 700 nm": 6.8, "700 to 1350 nm": 2.0}, "mean_interband_ε2_from_800_to_2500_nm": 0.01}, "structure": {"cell": {"a": 5.847, "b": 5.944, "c": 10.153, "beta": 125.02}, "sites": [["Sr", "4e", 0.2606, 0.0413, 0.7501], ["Bi", "2a", 0, 0, 0], ["Sn", "2d", 0.5, 0, 0.5], ["O", "4e", 0.1729, 0.0274, 0.259], ["O", "4e", 0.2622, 0.7017, 0.0447], ["O", "4e", 0.3469, 0.2188, 0.0471]], "relaxed_in": "r²SCAN", "starting_structure": "a calculated one from the Alexandria database"}, "ground_state": {"method": "r²SCAN", "program": "dft", "energy_above_hull_meV_per_atom": 43, "magnetic_order": "none"}, "notes_on_the_results": {"notes": ["The free electrons' plasma energy is 2.23 eV (2.5 along b, 2.2 nearly perpendicular to the ab plane and 2.0 at 3° from a). The plasmon is given for light polarised in the direction in which the crystal conducts best. With the transitions between bands, the lowest plasmon lies at 1.10 eV, where that polarisation's ε₁ rises through zero and ε₂, with the free electrons' part, is 0.46.", "Up to 8 eV, the mean ε₂ of the transitions between bands has local peaks of 2.7 at 2.8 eV, 4.2 at 6.1 eV and 4.6 at 7.6 eV. For light polarised in the direction in which the crystal conducts best, the ε₂ of the transitions between bands first reaches 1 at 2.10 eV. It stays under 1 from the plasmon up to 2.10 eV, which is a clear window of 0.99 eV.", "At 633 nm, depending on the polarisation, the reflectance runs from 14 to 16%, a contrast of 3 points by the unrounded values.", "Between 0.5 and 5 eV, a small sphere of it in water absorbs with its most prominent peak at 0.85 eV, where its cross-section for each volume is 37 μm² per μm³ and ε is −3.5 + 0.99i for the polarisation that absorbs most. The sphere's plasmon needs ε₁ near −3.5 and a small ε₂.", "From 0.94 eV to 1.05 eV the crystal is hyperbolic: ε₁ is negative for one polarisation and positive for another, and in both larger in size than ε₂. The loss matters least at 0.98 eV, where ε is −1.4 + 0.65i along b and 0.96 + 0.43i at 4° from a. Its lower end is set by the positive ε₁, and just beyond it ε is 0.48 + 0.51i at 4° from a. Its upper end is set by the negative ε₁, and just beyond it ε is −0.44 + 0.52i along b.", "The remaining notes are on the crystal's structure and ground state.", "By the formula's charges, its Bi has a partly filled s shell, so in the real crystal those ions may split into two valences and open a gap. In our tests BaBiO₃, SrBiO₃ and BiO₂ were metals with one Bi site, but had gaps in lower forms with two."]}, "run_times": {"this_property": ["r²SCAN single point with independent-particle optics (20 atoms, 216 k-points, 195 bands, k·p interpolation between the k-points): 77 s on 16 vCPUs (AMD EPYC)."]}}